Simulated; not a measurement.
{"material": "amorphous SiO₂/largely crystalline HfO₂ with an oxide layer of 75% Nb and 25% Lu", "family": "dipole layers between amorphous silica and largely crystalline hafnia", "design": {"dopant": "Lu", "codopant": "Nb", "share": 75}, "added_cations_1e14_per_cm2": {"Lu": 1.81, "Nb": 5.44}, "method": "Learned potentials made this structure. NEP89 quenched the two films, and PET-MAD relaxed them, and then, with every mass set to 25 u, melted the middle of the stack at 5000 K, held it at 3200 K for 4.5 ps, cooled it to 1400 K in 9 ps and then to 100 K, and relaxed it. r²SCAN at 500 eV (PAW, Γ point, dipole correction) then relaxed it for up to 12 steps, towards 0.12 eV/Å. Atoms tagged 0 stayed where the potentials put them, and those tagged 2 moved as one body. The undoped stacks' and crystalline oxides' values were calculated beforehand in the DFT code, with the same PAW files. A threshold shift is the vacuum step of a blank, which is the same stack with a layer of HfO₂, less this stack's.", "check_against_measurements": "This method missed its check: for six elements, differences between mean shifts were 0.32 V off, where 0.25 was allowed and predicting no change gives 0.44. That supports a large change's direction, and not its size. The other quantities are unchecked. No measured shift was compared for Lu. No measured shift was compared for Nb.", "limits": "There is no silicon channel, gate metal or fixed charge, and the layer was put at the interface by hand. The potentials have no explicit long-range electrostatics. PET-MAD's energies favour large dipoles more than r²SCAN's do, so it probably exaggerates differences between layers. The slab's free faces can set its gap. The melt's height is fixed by an assumed volume for each oxide, which the added thickness mostly repeats.", "note": "This is one small glass. Its step scatters from glass to glass by 0.6 to 1.2 V, depending on the layer, so only the mean of many is a prediction. A state's shares are as the DFT code divides it among the atoms, and another division would give other shares.", "zero_of_the_shifts": "The blank only adds HfO₂ to HfO₂, which should shift nothing, yet its vacuum step lies 0.26 ± 0.05 V from that of the stack with no layer, for an unknown cause. So the zero of these shifts is unsure by about that much, and those from the blank were mostly more negative than the measured ones. This layer's mean shift is negative from the blank and positive from the stack with no layer, so the calculation doesn't show which way it moves a threshold.", "threshold_shift_of_all_cells_V": {"mean": -0.07, "standard_error": 0.066, "cells": 128, "mean_from_the_stack_with_no_layer": 0.194}, "r2SCAN": {"vacuum_step_hafnia_less_silica_eV": -0.778, "slab_gap_eV": 3.236, "highest_filled_state_shares": {"Si": 0.0, "O": 0.95, "Hf": 0.05, "Nb": 0.0, "Lu": 0.0}, "lowest_empty_state_shares": {"Si": 0.01, "O": 0.34, "Hf": 0.01, "Nb": 0.63, "Lu": 0.01}, "threshold_shift_V": -0.462, "largest_force_left_eV_per_angstrom": 0.104, "dopants": {"Lu": {"effective_coordination_number": 5.34, "oxygen_bond_angstrom": 2.192, "share_of_its_oxygens_on_Si": 0.0, "share_of_its_oxygens_on_Hf": 0.6}, "Nb": {"effective_coordination_number": 4.62, "oxygen_bond_angstrom": 1.926, "share_of_its_oxygens_on_Si": 0.23, "share_of_its_oxygens_on_Hf": 0.54}}, "Si_O_Si_bridges": 43, "oxygens_on_one_Si": 10, "O_O_bonds": 0}, "structure_from_the_learned_potentials": {"cell_angstrom": [10.5, 10.5, 30.0], "elements": "Si Si O O O O Si Si O Si Si Si O O Si O O O O O Si Si Si O Si Si O O Si Si O Si O O O O O Si Si O O O O O O O O O O O Si O Si O O O Si O O O Si O O O O O O O O Si Si O O O O O Hf Hf Hf O O O Hf O O O O O Hf O Hf O Hf O O O O Hf O O Hf O Hf Hf Hf O O Hf Hf O Hf O O O O O Hf O O O O O Hf Hf Hf O Hf O Hf O O O O O O Hf O O O O O Hf O Hf O O O O O Nb Nb Lu O O O O O O O Nb O Nb O Lu Nb O O Nb O O", "tags": "11101110100010000010101010011111000100001110011001001010010111100110010111211111121212222121212112221222111211222212111221212112221111222222112111111111111111111111111111", "positions_angstrom": [[3.537, 2.634, 16.33], [8.345, 0.807, 9.384], [2.097, 5.783, 9.827], [2.651, 1.291, 7.424], [8.761, 4.29, 18.655], [10.302, 9.085, 11.784], [5.589, 4.64, 11.848], [8.625, 1.405, 6.315], [6.496, 7.271, 14.299], [2.862, 2.906, 7.355], [1.826, 6.92, 8.708], [10.411, 3.842, 6.265], [3.881, 7.155, 13.288], [6.499, 3.457, 7.588], [7.624, 4.631, 7.632], [4.256, 3.054, 6.434], [7.015, 5.874, 6.808], [8.949, 10.359, 5.892], [6.338, 0.848, 15.649], [7.37, 8.236, 5.767], [0.209, 10.491, 11.069], [3.783, 0.12, 7.462], [2.746, 4.336, 10.196], [3.461, 9.398, 6.431], [10.21, 7.474, 12.075], [7.291, 8.768, 8.973], [8.755, 1.414, 7.958], [4.62, 6.155, 15.636], [7.925, 2.635, 11.923], [7.924, 6.153, 10.376], [8.038, 1.883, 13.371], [2.657, 7.966, 12.63], [2.096, 7.242, 5.562], [6.136, 8.044, 8.083], [7.091, 1.838, 5.829], [2.233, 9.101, 13.699], [9.135, 4.276, 7.178], [0.604, 6.722, 6.049], [6.324, 7.329, 6.619], [3.176, 3.6, 8.813], [1.29, 1.029, 14.888], [1.743, 0.084, 10.555], [6.442, 3.276, 11.884], [7.843, 4.937, 9.196], [9.776, 2.42, 5.683], [7.539, 7.74, 10.164], [1.552, 8.373, 9.342], [1.421, 3.504, 6.848], [3.222, 7.095, 7.884], [7.915, 1.768, 10.574], [3.409, 7.758, 6.406], [8.639, 8.682, 8.014], [5.054, 6.447, 14.145], [4.869, 7.239, 5.898], [3.285, 8.598, 11.255], [10.0, 7.893, 5.784], [8.78, 8.806, 6.365], [5.303, 5.047, 13.378], [7.026, 10.352, 9.221], [6.675, 5.735, 11.326], [0.309, 2.992, 11.905], [2.906, 3.304, 14.976], [1.515, 3.509, 10.932], [5.224, 0.85, 7.238], [3.758, 9.966, 8.923], [4.145, 4.502, 11.057], [1.288, 7.072, 12.345], [0.204, 5.249, 5.428], [0.657, 6.54, 7.666], [2.662, 9.391, 9.984], [5.748, 2.313, 6.716], [9.685, 0.048, 9.839], [0.135, 5.057, 16.507], [2.784, 6.321, 17.552], [7.871, 2.494, 24.566], [4.761, 3.511, 16.783], [4.922, 7.722, 20.386], [4.926, 4.261, 20.498], [2.049, 9.477, 18.995], [6.89, 9.192, 17.182], [6.184, 4.324, 18.881], [2.621, 5.998, 24.56], [9.933, 7.745, 20.474], [10.312, 2.497, 24.509], [9.441, 7.797, 16.114], [7.873, 5.992, 24.561], [2.614, 9.498, 24.564], [10.266, 7.749, 22.552], [9.017, 7.746, 24.139], [7.669, 5.904, 16.924], [6.43, 9.494, 23.039], [0.875, 2.385, 20.812], [9.018, 0.743, 24.141], [0.844, 6.087, 20.992], [7.544, 4.24, 22.749], [7.664, 2.795, 16.872], [8.385, 0.712, 18.878], [3.764, 0.745, 24.139], [5.017, 0.744, 22.554], [7.546, 0.741, 22.753], [2.26, 6.05, 19.54], [5.017, 7.743, 22.552], [3.765, 7.747, 24.136], [3.767, 4.246, 24.14], [4.814, 0.77, 20.262], [5.772, 9.52, 20.876], [9.305, 7.341, 13.43], [1.181, 5.999, 23.033], [4.634, 5.418, 17.418], [6.293, 6.086, 20.895], [6.431, 5.993, 23.038], [7.545, 7.745, 22.751], [5.017, 4.244, 22.556], [10.268, 0.745, 22.553], [8.934, 9.582, 20.856], [10.314, 5.998, 24.506], [7.475, 6.07, 19.091], [5.554, 6.869, 18.609], [3.51, 4.381, 18.96], [2.295, 7.749, 22.745], [2.296, 0.748, 22.747], [3.754, 2.606, 20.68], [6.43, 2.491, 23.039], [7.372, 2.462, 19.004], [1.178, 9.498, 23.034], [8.905, 2.459, 20.492], [2.244, 2.71, 19.32], [10.309, 9.498, 24.508], [1.181, 2.497, 23.036], [2.62, 2.498, 24.565], [0.988, 4.371, 19.156], [2.977, 7.992, 19.967], [8.504, 7.809, 18.972], [6.237, 2.423, 20.804], [5.056, 9.494, 24.506], [9.018, 4.242, 24.136], [5.062, 2.494, 24.513], [5.063, 5.998, 24.512], [7.866, 9.494, 24.572], [2.296, 4.247, 22.749], [0.693, 7.564, 18.798], [10.01, 4.211, 20.469], [10.267, 4.243, 22.551], [2.655, 10.009, 15.384], [0.237, 0.074, 18.741], [2.116, 2.624, 17.216], [4.408, 9.144, 15.791], [3.815, 1.037, 16.197], [2.832, 0.741, 19.496], [8.25, 6.881, 14.929], [9.816, 0.596, 20.369], [0.945, 7.058, 16.754], [9.282, 3.567, 11.718], [9.445, 6.434, 11.024], [8.974, 0.152, 15.758], [8.894, 5.925, 20.609], [1.73, 9.139, 16.882], [9.711, 2.808, 15.649], [8.493, 5.068, 14.765], [1.061, 2.783, 15.104], [0.114, 1.367, 11.937], [7.968, 1.545, 15.285], [3.777, 5.919, 20.864], [8.939, 9.498, 17.604], [8.901, 4.396, 16.647], [5.743, 1.245, 18.526], [0.736, 3.456, 13.404], [5.377, 10.139, 17.057], [0.937, 9.484, 20.846], [4.353, 9.573, 18.605]]}, "structure_after_r2SCAN": {"cell_angstrom": [10.5, 10.5, 30.0], "elements": "Si Si O O O O Si Si O Si Si Si O O Si O O O O O Si Si Si O Si Si O O Si Si O Si O O O O O Si Si O O O O O O O O O O O Si O Si O O O Si O O O Si O O O O O O O O Si Si O O O O O Hf Hf Hf O O O Hf O O O O O Hf O Hf O Hf O O O O Hf O O Hf O Hf Hf Hf O O Hf Hf O Hf O O O O O Hf O O O O O Hf Hf Hf O Hf O Hf O O O O O O Hf O O O O O Hf O Hf O O O O O Nb Nb Lu O O O O O O O Nb O Nb O Lu Nb O O Nb O O", "tags": "11101110100010000010101010011111000100001110011001001010010111100110010111211111121212222121212112221222111211222212111221212112221111222222112111111111111111111111111111", "positions_angstrom": [[3.422, 2.674, 16.287], [8.345, 0.803, 9.381], [2.085, 5.784, 9.82], [2.651, 1.291, 7.424], [8.643, 4.31, 18.613], [10.276, 9.094, 11.786], [5.556, 4.642, 11.831], [8.625, 1.405, 6.315], [6.424, 7.304, 14.239], [2.862, 2.906, 7.355], [1.826, 6.92, 8.708], [10.411, 3.842, 6.265], [3.83, 7.117, 13.236], [6.499, 3.457, 7.588], [7.624, 4.631, 7.632], [4.256, 3.054, 6.434], [7.015, 5.874, 6.808], [8.949, 10.359, 5.892], [6.231, 0.875, 15.606], [7.37, 8.236, 5.767], [0.195, 10.498, 11.071], [3.783, 0.12, 7.462], [2.72, 4.334, 10.194], [3.461, 9.398, 6.431], [10.177, 7.482, 12.078], [7.291, 8.768, 8.973], [8.755, 1.414, 7.958], [4.56, 6.169, 15.601], [7.89, 2.643, 11.892], [7.906, 6.152, 10.378], [7.974, 1.871, 13.322], [2.626, 7.965, 12.598], [2.096, 7.242, 5.562], [6.136, 8.044, 8.083], [7.091, 1.838, 5.829], [2.202, 9.104, 13.659], [9.135, 4.276, 7.178], [0.604, 6.722, 6.049], [6.324, 7.329, 6.619], [3.176, 3.6, 8.813], [1.18, 1.079, 14.873], [1.732, 0.082, 10.561], [6.408, 3.282, 11.831], [7.843, 4.937, 9.196], [9.776, 2.42, 5.683], [7.54, 7.743, 10.162], [1.544, 8.381, 9.32], [1.421, 3.504, 6.848], [3.222, 7.095, 7.884], [7.9, 1.779, 10.543], [3.409, 7.758, 6.406], [8.639, 8.682, 8.014], [5.007, 6.442, 14.112], [4.869, 7.239, 5.898], [3.274, 8.592, 11.233], [10.0, 7.893, 5.784], [8.78, 8.806, 6.365], [5.296, 5.036, 13.369], [7.026, 10.352, 9.221], [6.623, 5.748, 11.289], [0.269, 3.01, 11.892], [2.793, 3.369, 14.95], [1.482, 3.512, 10.913], [5.224, 0.85, 7.238], [3.758, 9.966, 8.923], [4.106, 4.503, 11.06], [1.256, 7.075, 12.315], [0.204, 5.249, 5.428], [0.657, 6.54, 7.666], [2.649, 9.396, 9.975], [5.748, 2.313, 6.716], [9.682, 0.045, 9.831], [0.033, 5.033, 16.446], [2.653, 6.335, 17.514], [7.686, 2.517, 24.528], [4.639, 3.54, 16.77], [4.763, 7.736, 20.354], [4.779, 4.282, 20.458], [1.899, 9.498, 18.939], [6.756, 9.244, 17.155], [6.058, 4.355, 18.844], [2.436, 6.021, 24.521], [9.78, 7.766, 20.442], [10.127, 2.52, 24.47], [9.318, 7.819, 16.105], [7.688, 6.015, 24.522], [2.429, 9.52, 24.525], [10.081, 7.772, 22.514], [8.832, 7.768, 24.1], [7.57, 5.936, 16.885], [6.245, 9.516, 23.0], [0.703, 2.398, 20.766], [8.833, 0.766, 24.102], [0.68, 6.118, 20.947], [7.358, 4.263, 22.711], [7.554, 2.818, 16.834], [8.234, 0.735, 18.844], [3.579, 0.768, 24.1], [4.831, 0.767, 22.516], [7.36, 0.764, 22.714], [2.113, 6.07, 19.514], [4.832, 7.766, 22.513], [3.579, 7.769, 24.097], [3.582, 4.269, 24.102], [4.652, 0.793, 20.226], [5.597, 9.544, 20.836], [9.281, 7.348, 13.437], [0.996, 6.021, 22.994], [4.502, 5.456, 17.392], [6.133, 6.11, 20.853], [6.246, 6.015, 22.999], [7.359, 7.768, 22.712], [4.831, 4.267, 22.517], [10.083, 0.768, 22.514], [8.76, 9.61, 20.837], [10.128, 6.02, 24.467], [7.341, 6.099, 19.059], [5.416, 6.901, 18.57], [3.373, 4.404, 18.929], [2.109, 7.772, 22.706], [2.111, 0.771, 22.709], [3.59, 2.632, 20.652], [6.245, 2.514, 23.0], [7.22, 2.48, 18.966], [0.993, 9.521, 22.995], [8.731, 2.485, 20.468], [2.098, 2.73, 19.294], [10.123, 9.521, 24.47], [0.996, 2.52, 22.997], [2.434, 2.52, 24.526], [0.849, 4.388, 19.136], [2.826, 8.018, 19.921], [8.354, 7.843, 18.953], [6.07, 2.443, 20.757], [4.87, 9.516, 24.468], [8.833, 4.265, 24.098], [4.876, 2.516, 24.474], [4.878, 6.02, 24.473], [7.681, 9.517, 24.533], [2.11, 4.27, 22.711], [0.543, 7.576, 18.752], [9.853, 4.223, 20.432], [10.082, 4.266, 22.512], [2.535, 10.044, 15.346], [0.077, 0.08, 18.688], [2.001, 2.657, 17.182], [4.285, 9.185, 15.744], [3.69, 1.078, 16.138], [2.666, 0.76, 19.47], [8.156, 6.893, 14.902], [9.65, 0.608, 20.338], [0.816, 7.064, 16.721], [9.241, 3.58, 11.687], [9.42, 6.432, 11.033], [8.866, 0.174, 15.723], [8.733, 5.939, 20.576], [1.614, 9.148, 16.83], [9.579, 2.834, 15.588], [8.36, 5.082, 14.725], [0.951, 2.835, 15.104], [0.091, 1.383, 11.919], [7.863, 1.56, 15.239], [3.618, 5.94, 20.832], [8.809, 9.516, 17.573], [8.777, 4.405, 16.619], [5.589, 1.272, 18.488], [0.667, 3.498, 13.384], [5.239, 10.184, 17.018], [0.764, 9.497, 20.795], [4.188, 9.611, 18.548]]}, "run_times": ["melt and quench of 2 cells with the learned potential PET-MAD, 64 runs (170 atoms): 2,197 to 5,024 s each on 4 vCPUs (AMD EPYC, Intel Xeon).", "r²SCAN relaxation, 128 runs (170 atoms): 110 to 1,292 s each on 16 vCPUs (AMD EPYC, Intel Xeon).", "HSE06 single point, 4 runs (170 atoms): 473 to 808 s each on 16 vCPUs (AMD EPYC, Intel Xeon)."]}